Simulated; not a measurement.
{"formula": "Ca10Sb4O3", "space_group": "I4/mmm", "property": "Bader charges", "method": {"name": "r²SCAN, with Bader's analysis of the density", "program": "our DFT code", "known_error": "In our tests on over 100 crystals, our DFT code's and VASP's mean charges of an element differed by 0.01 e in the median, and by about 0.3 e at most, in perchlorates, where our DFT code's match a calculation with all the electrons."}, "notes": ["Sites are numbered by element in the order of the structure's list, and are given only where an element's atoms differ by 0.05 e or more.", "A Bader charge is not an oxidation state: in a salt it's usually smaller, and in an alloy it also counts how the atoms share the space.", "Our own script averages the atoms' charges, and gives any maximum of the density on a bond between two like atoms of a non-metal or metalloid to those atoms.", "Electrons between the atoms, as in an electride, count as an atom's unless the density has a maximum there.", "The values leave out spin–orbit coupling."], "structure": {"cell": {"a": 4.729, "c": 35.774}, "sites": [["Ca", "4c", 0, 0.5, 0], ["Ca", "4e", 0, 0, 0.0679], ["Ca", "4e", 0, 0, 0.213], ["Ca", "8g", 0, 0.5, 0.1362], ["Sb", "4e", 0, 0, 0.3017], ["Sb", "4e", 0, 0, 0.4328], ["O", "2a", 0, 0, 0], ["O", "4e", 0, 0, 0.1329]], "relaxed_in": "r²SCAN", "starting_structure": "a calculated one from the Alexandria database"}, "values": {"mean_charges_e": {"Ca": 1.36, "Sb": -2.24, "O": -1.55}, "charges_of_unlike_sites_e": {"Ca1": 1.31, "Ca2": 1.34, "Ca3": 1.42, "Ca4": 1.37, "Sb1": -2.16, "Sb2": -2.32}, "mean_basin_volumes_Å3": {"Ca": 14.5, "Sb": 51.7, "O": 16.1}}, "ground_state": {"method": "r²SCAN", "program": "our DFT code", "energy_above_hull_meV_per_atom": 81, "magnetic_order": "none"}, "run_times": {"this_property": ["Our DFT code, r²SCAN single point with Bader charges (17 atoms, 256 k-points): 14 s on 16 vCPUs (Intel Xeon)."]}}